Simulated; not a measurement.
{"step": "RhF4* → RhF3* + F*", "face": "MnP-type RhSi(011)", "about": "Part of a network of reactions for the thermal atomic layer deposition of RhSi on itself. The slab was cut from the crystal at rev-vdW-DF2's lattice (a = 5.570, b = 3.107, c = 6.393 Å), and is 7.0 Å thick, with its lowest 50% of atoms held and Si outermost. In rev-vdW-DF2 it had the lowest surface energy of 38 endings of 9 low-index faces that aren't polar, each in its smallest cell, at chemical potentials midway between those of the film's equilibria with its two neighbouring solids. In rev-vdW-DF2's tests of this slab with Cl, CO and an adatom, a finer k-mesh than the energies' moved an energy of adsorption by up to 0.02 eV (1.2%), and more held layers by 0.05 eV (3.8%), where the percentages are of those energies' mean size. The film is taken to be this form of the crystal, though it may grow in another, or be amorphous.", "method": "Plane-wave PAW DFT in our DFT code. rev-vdW-DF2 made the structures and vibrations, from starts that learned potentials proposed, and r²SCAN+rVV10, optB88-vdW and RPBE are single points on those structures. optB88-vdW is close kin to rev-vdW-DF2, so their agreement shows little, and RPBE has no dispersion, so it binds large fragments too weakly. A star marks what is adsorbed. Each fragment is alone in its cell on a clean face, where a film that grows is crowded and rough. Energies are electronic, with no zero-point energy unless they say so. The slab is Rh48Si48, with its lowest 48 atoms held, in a cell of 1.58 nm² by 22.5 Å, with a dipole correction. Its k-mesh is 2×2 shifted for structures and 2×2 shifted for energies, which are extrapolated from a Gaussian smearing of 0.2 eV. Each energy had a search for lower electronic states. rev-vdW-DF2's also tested for a magnet, and the other methods have spin only where it found one. Wavenumbers are with the slab held still, so by the reduced mass the stretch of a bond to one of its atoms is too low, by up to about half where that atom is much the lighter. Reactants and products are each at their lowest found, and apart, from runs that aren't among those timed here. Atoms count as bonded within 1.22 times the sum of their covalent radii plus 0.1 Å, and hollows of different stacking aren't told apart.", "search": "The learned potential PET-MAD began 18 scans and 40 guesses with the bonds half made, and refined the lowest, which it also tried at 24 other places. Another learned potential climbed from 32 copies of the lowest tops. DFT tried 2 of the lowest paths, and a lower one may exist. Moves between sites and conformers are taken to be faster than the step. One calculator jumped between all these structures, which is the likely cause of any warning on its trajectory's energy.", "known_errors": ["Against 15 barriers of small molecules on Ru, Rh, Ir and NiAl, derived from measurements (three are those of functionals that match molecular beams, one of them RPBE), the mean absolute error was 0.41 eV (46% of the mean size) in rev-vdW-DF2, 0.50 (55%) in r²SCAN+rVV10, 0.35 (39%) in optB88-vdW and 0.16 (18%) in RPBE. On average rev-vdW-DF2 put the 7 from the gas 0.56 eV (77%) too low, the 5 splittings on the surface 0.29 eV (31%) too low and the 3 recombinations 0.28 eV (22%) too high. In rev-vdW-DF2, 29 differences between them of over 0.2 eV (0.87 on average) were 58% off, and 86% had the right sign. So rev-vdW-DF2 missed our pass mark (0.2 eV and 25%, with differences under 50% off and 85% right in sign). RPBE met it. Trends between faces are barely tested. No measured case had a halogen, a precursor or a large ligand, or was on Mo or a silicide.", "In all 26 whole reactions that were checked against tabulated enthalpies (of metal halides, carbonyls and RuO₄), all four methods put the way from the gaseous precursor to the film too far uphill, by a mean 1.6 to 1.9 eV a molecule (47% to 57% of the mean size). Their spread doesn't show this error, and how it's shared among the steps is unknown.", "A random 162 steps were searched again on PET-MAD alone, about three times as hard and from another seed. In rev-vdW-DF2 its top was over 0.1 eV lower (about 14% of a typical barrier) in 24, and that much higher in 11. Only 10 of the lower ones were converged saddles that lead to the products, and those were at most 0.5 eV lower.", "As a test of the program alone, VASP made r²SCAN+rVV10 single points on the same structures for 1099 steps of smaller fragments without spin. Its barriers differed from our DFT code's by a mean 0.004 eV (0.6% of their mean size), and by at most 0.03."], "outcome": "The top is a saddle that was converged on DFT's forces, with a negative curvature along its mode. DFT relaxations from its two sides gave the structures before and after it. Those could stop at 0.05 eV/Å, so either may be a shelf and no true minimum. The saddle's mode hardly changes the reacting Rh–F distance, so it's mainly another motion, such as a turn, a slide or an approach to the slab.", "top_above_the_reactants_eV": {"rev-vdW-DF2": 0.04, "r²SCAN+rVV10": 0.11, "optB88-vdW": 0.03, "RPBE": 0.05, "range": "0.08 eV, of values near zero (0.08 eV without RPBE)"}, "reaction_energy_eV": {"rev-vdW-DF2": -1.14, "r²SCAN+rVV10": -1.02, "optB88-vdW": -1.05, "RPBE": -1.53, "range": "0.51 eV, 43% of their mean size (0.12 eV without RPBE)", "signs": "agree"}, "rates": {"about": "By transition-state theory, at kT/h over the highest in free energy of the top and the two sides, with no tunnelling, diffusion or count of equivalent paths. Where two fragments meet, a constant is per site, and is to be multiplied by both coverages. The adsorbate's atoms vibrate harmonically on a rigid slab, with imaginary modes and those under 50 cm⁻¹ raised to that, which understates the entropy of what is loosely bound.", "°C": [200, 300, 400], "forward": {"rev-vdW-DF2_zero_point_change_to_the_top_eV": -0.01, "rev-vdW-DF2_prefactor_over_the_top_at_300_°C_per_s": "1.9e+12", "log10_rate_constant_per_s": {"rev-vdW-DF2": [11.9, 12.0, 12.1], "r²SCAN+rVV10": [11.2, 11.4, 11.5], "optB88-vdW": [12.1, 12.1, 12.2], "RPBE": [11.9, 11.9, 12.0], "range": [0.9, 0.7, 0.7], "range_without_RPBE": [0.9, 0.7, 0.7]}}, "backward": {"rev-vdW-DF2_zero_point_change_to_the_top_eV": -0.01, "rev-vdW-DF2_prefactor_over_the_top_at_300_°C_per_s": "6.8e+11", "log10_rate_constant_per_s": {"rev-vdW-DF2": [-0.7, 1.5, 3.0], "r²SCAN+rVV10": [-0.1, 2.0, 3.4], "optB88-vdW": [0.5, 2.4, 3.8], "RPBE": [-4.9, -2.0, 0.1], "range": [5.4, 4.4, 3.7], "range_without_RPBE": [1.2, 0.9, 0.8]}}}, "in_rev-vdW-DF2": {"apart": {"RhF4*": "Rh to 1 Rh and 2 Si; F to 1 Rh; F to 1 Si (×2)", "RhF3*": "Rh to 2 Rh and 2 Si; F to 1 Si (×2)", "F*": "F to 1 Si"}, "along_the_path": {"before": {"eV_against_the_top_on_the_structures_mesh": -0.04, "parting_Rh1–F3_Å": 2.17, "bonded": "Rh to 1 Rh and 2 Si; F to 1 Rh; F to 1 Si (×2)"}, "top": {"eV_against_the_top_on_the_structures_mesh": 0.0, "parting_Rh1–F3_Å": 2.17, "bonded": "Rh to 1 Rh; F to 1 Rh; F to 1 Si (×2)"}, "after": {"eV_against_the_top_on_the_structures_mesh": -1.41, "parting_Rh1–F3_Å": 3.07, "bonded": "Rh to 2 Rh and 1 Si; F to 1 Rh; F to 1 Si (×3)"}}, "at_the_top": {"bonds_to_the_slab_Å": {"Rh1–Rh(s)": [2.63], "F2–Rh(s)": [2.4], "F3–Si(s)": [1.71], "F5–Si(s)": [1.71]}, "own_bonds_Å": {"Rh1–F2": 1.93, "Rh1–F3": 2.17, "Rh1–F4": 1.97, "Rh1–F5": 2.23}, "bader_charge_e": -1.91, "bader_charges_e": {"Rh1": 0.96, "F2": -0.6, "F3": -0.81, "F4": -0.63, "F5": -0.82}, "work_function_eV": {"clean": 4.84, "with_it": 5.21}, "d_band_centre_of_the_bonded_atoms_when_clean_eV": -2.06, "largest_move_of_a_slab_atom_Å": 0.16, "wavenumbers_cm-1": "12i 72 105 142 163 175 195 210 222 259 307 461 480 488 529", "structure_Å": "Rh1 0.00 0.00 1.72; F2 0.67 -1.81 1.68; F3 -1.99 -0.84 1.80; F4 1.87 0.60 1.65; F5 -0.87 2.05 1.81; Rh(s) -0.50 0.22 -0.86; Rh(s) 1.54 -1.75 -0.56; Si(s) -2.44 -0.94 0.15; Si(s) -1.10 2.38 0.15"}}, "notes": ["Past the top further bonds part, to give RhF2* + 2 F*, so the path doesn't end at the equation's products, and any backward rate follows only from detailed balance."], "run_times": ["a search for a fragment's poses with the learned potential PET-MAD (101 atoms): 586 s on 16 vCPUs (AMD EPYC).", "a search for a step's saddles with the learned potential PET-MAD (101 atoms): 1,120 s on 16 vCPUs (AMD EPYC).", "rev-vdW-DF2 search for a saddle and its ends in our DFT code, with the learned potential PET-MAD choosing the steps (101 atoms): 1,014 s on 16 vCPUs (Intel Xeon).", "rev-vdW-DF2 relaxation of a slab in our DFT code (96 atoms): 34 s on 16 vCPUs (AMD EPYC).", "rev-vdW-DF2 single point on a slab in our DFT code, with a search for lower electronic states, 3 runs (96 to 101 atoms): 20 to 503 s each on 16 vCPUs (AMD EPYC, Intel Xeon).", "r²SCAN+rVV10 single point on a slab in our DFT code, with a search for lower electronic states, 2 runs (96 to 101 atoms): 98 to 255 s each on 16 vCPUs (AMD EPYC, Intel Xeon).", "optB88-vdW single point on a slab in our DFT code, with a search for lower electronic states, 2 runs (96 to 101 atoms): 34 to 40 s each on 16 vCPUs (AMD EPYC).", "RPBE single point on a slab in our DFT code, with a search for lower electronic states, 2 runs (96 to 101 atoms): 19 to 25 s each on 16 vCPUs (AMD EPYC).", "searches for saddles and their ends with a learned potential, and not DFT (101 atoms): 21 s on one shared H100.", "rev-vdW-DF2 force constants of an adsorbate by finite differences in our DFT code (101 atoms): 1,080 s on 16 vCPUs (Intel Xeon)."]}